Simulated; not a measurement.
{"formula": "La2MgNi2", "space_group": "P4/mbm", "property": "phonon-limited electrical resistivity", "method": {"name": "Harmonic phonons and their coupling to the electrons by linear response in r²SCAN, without spin–orbit coupling, and then the Boltzmann equation, whose result our own script scales to the converged plasma energy", "program": "dft", "known_error": "In our tests it gave 0.35 to 1.6 times the measured resistivities of 37 compounds, and typically 0.85 times."}, "notes": ["The mesh of phonons stands for a supercell 13 Å wide. The electrons' smearing of 0.4 eV, with which the phonons were calculated, can hide a weak charge-density wave. For the sums over the Fermi surface, the phonons and their coupling were interpolated onto a much denser mesh.", "The resistivity that is given without an axis is the inverse of the conductivity's mean over directions, the mean free path is a mean too, and the plasma energy a root mean square.", "In our tests on 20 superconductors, λ in r²SCAN was typically 1.5 times the value inferred from experiment."], "caution": "Some of these results are doubtful; see the notes after them.", "structure": {"cell": {"a": 7.632, "c": 3.89}, "sites": [["La", "4g", 0.1732, 0.6732, 0], ["Mg", "2b", 0, 0, 0.5], ["Ni", "4h", 0.3809, 0.8809, 0.5]], "relaxed_in": "r²SCAN", "starting_structure": "a calculated one from the Materials Project"}, "values": {"resistivity_300K_microohm_cm": 68, "resistivity_by_axis_300K_microohm_cm": {"a": 75, "c": 58}, "resistivity_rise_300K_percent_per_K": 0.34, "resistivity_77K_microohm_cm": 15, "resistivity_of_8nm_wire_along_best_of_three_axes_300K_microohm_cm": 70, "current_weighted_mean_free_path_300K_nm": 2.8, "drude_lifetime_300K_fs": 6.6, "electronic_thermal_conductivity_by_wiedemann_franz_300K_W_per_m_K": 11, "plasma_energy_eV": 3.3, "plasma_energy_by_axis_eV": {"a": 3.1, "c": 3.6}, "root_mean_square_fermi_speed_1e6_m_per_s": 0.37, "states_of_both_spins_at_fermi_level_per_eV_per_atom": 0.69, "electron_phonon_coupling_lambda": 0.64, "transport_electron_phonon_coupling": 0.63, "phonon_energy_below_which_half_of_the_transport_coupling_lies_meV": 9.5, "phonon_energy_below_which_half_of_the_resistivity_at_77K_lies_meV": 9.1}, "ground_state": {"method": "r²SCAN", "program": "dft", "energy_above_hull_meV_per_atom": 0, "magnetic_order": "none"}, "notes_on_the_results": {"notes": ["In μΩ cm, the resistivity is 1207 times the transport coupling, λ_tr, over the square of the plasma energy in eV, times 0.99 for how fully 300 K excites the phonons, and times 1.00 for the rest: the current favours the states that scatter least, and the bands change within kT of the Fermi level. The rise with temperature and the value at 77 K are by Ziman's formula, which at 77 K lay 10 to 80% above the full Boltzmann equation in our tests.", "The mean free path is so short that a real crystal's resistivity would begin to saturate, below the value given. The wire is a square one along c, the best of three directions at right angles, whose walls scatter every electron diffusely. Wires in other directions may differ: in our two tests on cubic metals, they gave up to 7% more in NiAl, and about twice as much in ReO₃.", "The mean free path isn't scaled to the converged plasma energy, and its convergence with the mesh for the Fermi surface wasn't checked. With an eighth of the points on the mesh for the Fermi surface, the resistivity comes out within 1%, and the wire's differs by 1%. The full mesh's density of states is within 3% of the converged one. The phonons' own mesh wasn't refined. At q = (0.5, 0, 0) and q = (0.5, 0, 0.5) in the reciprocal axes of the cell that is given, where a distortion would double the primitive cell, the phonons are merely interpolated, so an instability there could be missed.", "The remaining notes are on the crystal's structure and ground state.", "Learned potentials relaxed some other structures of this formula and put them higher, and DFT didn't calculate them, so one may still be lower."]}, "run_times": {"this_property": ["r²SCAN single point, 2 runs (10 atoms): 9 s (54 k-points) and 29 s (400 k-points) on 4 vCPUs (AMD EPYC).", "r²SCAN relaxation (10 atoms, 160 k-points, 2 steps): 19 s on 4 vCPUs (AMD EPYC).", "r²SCAN DFPT electron–phonon coupling with its ground state, Boltzmann resistivity and Eliashberg equations (10 atoms, 64 k-points, 8-point q-mesh, 1,728-point fine k- and q-mesh): 53 min on 60 vCPUs (Intel Xeon).", "Together these used 53 vCPU-hours."]}}